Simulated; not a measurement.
{"formula": "Au6GaBi", "space_group": "P4/mmm", "property": "orbital make-up of the electronic states", "method": {"name": "r²SCAN, with Löwdin's projections of the states", "program": "our DFT code", "known_error": "In our tests on 61 crystals, our DFT code and VASP agreed within 0.05 eV on a centre and 1 point on a share nine times in ten, but another choice of orbitals often changes a share by 10 to 60% of itself, and typically moves a centre by 0.1 eV, or by 0.3 for an early metal's d and 0.7 for a metal's p."}, "notes": ["Our DFT code projects the states on free atoms' orbitals, made orthogonal by Löwdin's method, and our own script averages over energy, so counts and shares are approximate.", "A shell's centre is the mean energy of the middle 80% of its filled states, over all its element's atoms, and its marks are the means around their 10% and 90% points. Its count includes its share of the bonds, so a formally empty shell has one too.", "Energies are from the Fermi level, and states are counted down to −12 eV, or −17 for Ga 4s, Ga 4p, Bi 6s and Bi 6p. A shell may have gaps between its marks, so its centre is a mean and needn't be a level. Weight in a distant band can pull a mark far out, and the centre too.", "Densities of states are of both spins, and are converged to about 5%, except beside narrow peaks and in dips. Those at the Fermi level are averaged over about 0.1 eV, so beside a steep edge they take in its tail.", "The rest of the states lies in shells that aren't named, such as most elements' outer s, or in no orbital, as between the atoms. Most metals' empty p shells aren't projected on, so their neighbours' counts and shares take in part of that weight.", "These states are calculated without spin–orbit coupling, which would split Au 5d and Bi 6p."], "values": {"filled_shells": {"Au 5d": {"electrons_per_atom": 9.7, "centre_eV": -4.62, "lower_mark_eV": -6.4, "upper_mark_eV": -2.9}, "Ga 4s": {"electrons_per_atom": 1.4, "centre_eV": -6.91, "lower_mark_eV": -9.6, "upper_mark_eV": -1.4}, "Ga 4p": {"electrons_per_atom": 2.3, "centre_eV": -4.42, "lower_mark_eV": -7.4, "upper_mark_eV": -0.6}, "Bi 6s": {"electrons_per_atom": 2.0, "centre_eV": -11.12, "lower_mark_eV": -12.3, "upper_mark_eV": -4.7}, "Bi 6p": {"electrons_per_atom": 3.2, "centre_eV": -3.3, "lower_mark_eV": -6.5, "upper_mark_eV": -0.5}}, "states_at_the_fermi_level_per_eV_per_atom": 0.33, "mean_states_per_eV_per_atom_in_ranges_from_the_fermi_level": {"−1.5 to 0 eV": 0.31, "−0.3 to 0 eV": 0.31, "0 to 0.3 eV": 0.38, "0 to 1.5 eV": 0.37}, "shares_at_the_fermi_level_percent": {"Bi 6p": 28, "Au 5d": 24, "Ga 4p": 17, "Ga 4s": 3, "the rest": 28}, "states_at_the_fermi_level_per_eV_per_atom_of_its_element": {"Au 5d": 0.1, "Ga 4s": 0.071, "Ga 4p": 0.46, "Bi 6s": 0.01, "Bi 6p": 0.75}}, "structure": {"cell": {"a": 3.939, "c": 10.456}, "sites": [["Au", "2g", 0, 0, 0.3688], ["Au", "4i", 0, 0.5, 0.1699], ["Ga", "1c", 0.5, 0.5, 0], ["Bi", "1d", 0.5, 0.5, 0.5]], "relaxed_in": "r²SCAN", "starting_structure": "a calculated one from the Alexandria database"}, "ground_state": {"method": "r²SCAN", "program": "our DFT code", "energy_above_hull_meV_per_atom": 46, "magnetic_order": "none"}, "notes_on_the_results": {"notes": ["Within 1.5 eV of the Fermi level the density of states, per eV and atom and averaged over about 0.1 eV, is highest (0.39) at +0.25 eV. Within 1.5 eV of the Fermi level it is lowest (0.27) at −0.45 eV."]}, "run_times": {"this_property": ["Our DFT code, r²SCAN single point with density of states (8 atoms, 324 k-points, 2,023-point k-mesh for the density of states): 17 s on 16 vCPUs (AMD EPYC)."]}}